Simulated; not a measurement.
{"formula": "Sn2TeSe6", "space_group": "C2/m", "property": "spin–orbit splittings at the band edges", "method": {"name": "r²SCAN with spin–orbit coupling", "program": "dft", "known_error": "In our tests on 11 semiconductors with no atom heavier than tellurium, r²SCAN's split-off energies were typically 5% under the measured ones (in Carrier and Wei, arXiv:cond-mat/0403409), while its gaps are usually too narrow, and its spin splittings have had only one test against measurement (Sakano et al., arXiv:1205.3005)."}, "notes": ["The bands, and so the gap, were made self-consistent with spin–orbit coupling, with no atom moved.", "The crystal has an inversion, which with time reversal keeps every level twofold, so no band's spins are split.", "Coordinates of k are in the reciprocal axes of the conventional cell."], "caution": "The crystal's structure or ground state is in some doubt; see the notes after the results.", "values": {"r²SCAN_gap_without_the_coupling_eV": 0.32, "r²SCAN_gap_with_the_coupling_eV": 0.32, "valence_top_at": "near k = (0.98, 0.19, −0.5)", "conduction_bottom_at": "near k = (0.98, 0.47, 0.01)", "valence_spin_splitting_meV": 0, "valence_spin_splitting_coefficient_α_eV_Å": 0, "conduction_spin_splitting_meV": 0, "conduction_spin_splitting_coefficient_α_eV_Å": 0}, "structure": {"cell": {"a": 16.674, "b": 3.864, "c": 7.734, "beta": 103.06}, "sites": [["Sn", "4i", 0.3327, 0, 0.6649], ["Te", "2a", 0, 0, 0], ["Se", "4i", 0.1725, 0, 0.0898], ["Se", "4i", 0.166, 0, 0.5824], ["Se", "4i", 0.5002, 0, 0.7376]], "relaxed_in": "r²SCAN+rVV10", "starting_structure": "a calculated one from the Alexandria database"}, "ground_state": {"method": "r²SCAN+rVV10", "program": "dft", "energy_above_hull_meV_per_atom": 8, "magnetic_order": "none"}, "notes_on_the_results": {"notes": ["Without the coupling, neither edge is a threefold level that lies clear of the other bands, so no split-off energy is given.", "The remaining notes are on the crystal's structure and ground state.", "In r²SCAN+rVV10, a gap as narrow as this crystal's is often half the real one, or less."]}, "run_times": {"this_property": ["r²SCAN single point, 2 runs (9 atoms): 8 s (36 k-points) and 15 s (160 k-points) on 4 vCPUs (AMD EPYC).", "r²SCAN single point with band energies (9 atoms, 96 k-points, bands at 170 k-points): 19 s on 16 vCPUs (AMD EPYC).", "r²SCAN single point with band energies (9 atoms, 96 k-points, bands at 53 k-points): 19 s on 4 vCPUs (AMD EPYC).", "r²SCAN+SOC single point with band energies (9 atoms, 80 k-points, with a search for the band edges over many further k-points): 42 s on 16 vCPUs (AMD EPYC).", "Together these used 19 vCPU-minutes."]}}